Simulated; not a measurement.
{"formula": "Ca3Al4Si2", "space_group": "P-62m", "property": "optical response and colour of a metal", "method": {"name": "r²SCAN", "program": "dft", "known_error": "In our tests on 21 metals, its reflectance near 633 nm missed the measured one by 4 percentage points in the median, but by 19 to 28 in copper, TiN and AuAl₂, and in an earlier test by 38 in VN."}, "notes": ["The spectrum is that of independent particles, without local fields or spin–orbit coupling. The free electrons' damping isn't calculated, but taken as 0.1 eV. The transitions between bands are smeared by 0.1 eV, and their lifetimes, which would smooth peaks and dips, are left out.", "A reflectance is a flat surface's at normal incidence, and the colour is that of its mirror reflection in daylight. They and ε are means over polarisations. The film is free-standing and has that mean ε, and the sunlight is AM1.5G. The sphere is far smaller than the wavelength, and a value for a range is a mean over photon energy.", "The lowest plasmon is taken as the first energy at which ε₁ rises through zero with an ε₂ under 2, or under 5 if that zero is sharp. The strongest peak of energy loss can lie far higher. Over 8 eV ε₁ often grazes zero, so the plasmon can be many eV wide, and another zero could have counted. Its energy hasn't been tested against measurement."], "structure": {"cell": {"a": 7.002, "c": 4.424}, "sites": [["Ca", "3f", 0.4233, 0, 0], ["Al", "1a", 0, 0, 0], ["Al", "3g", 0.7545, 0, 0.5], ["Si", "2d", "1/3", "2/3", 0.5]], "relaxed_in": "r²SCAN", "starting_structure": "a calculated one from the Alexandria database"}, "values": {"unscreened_plasma_energy_of_free_electrons_eV": 3.93, "least_unscreened_plasma_energy_over_polarisations_eV": 3.49, "polarisation_of_plasmon_and_onset": "along c", "lowest_plasmon_eV": 14.06, "interband_onset_eV": null, "reflectance_percent": {"450 nm": 59, "550 nm": 56, "633 nm": 57, "650 nm": 57}, "permittivity_at_633_nm": {"ε1": 2.3, "ε2": 27}, "interband_ε2": {"0.5 eV": 27, "0.75 eV": 22, "1 eV": 16, "1.25 eV": 26, "1.5 eV": 29, "2 eV": 27, "3 eV": 19, "5 eV": 4.8}, "colour_CIELAB": {"L*": 80, "a*": 2, "b*": -2, "C*": 3}, "sunlight_absorbed_by_an_opaque_piece_percent": 42, "daylight_through_a_10_nm_film_percent": 18, "width_of_hyperbolic_range_eV": 0.0, "absorption_of_a_small_sphere_in_water_um2_per_um3": {"400 to 700 nm": 13, "700 to 1350 nm": 4.4}, "mean_interband_ε2_from_800_to_2500_nm": 23}, "ground_state": {"method": "r²SCAN", "program": "dft", "energy_above_hull_meV_per_atom": 22, "magnetic_order": "none"}, "notes_on_the_results": {"notes": ["The free electrons' plasma energy is 3.93 eV (3.5 across c and 4.7 along c). The plasmon is given for light polarised along c, where the crystal conducts best. That polarisation's ε₁ first rises through zero at 1.05 eV, but with an ε₂ of 18 that is too damped to count as a plasmon. The lowest zero that is sharp, or has little loss, is the plasmon at 14.06 eV.", "Up to 8 eV, the mean ε₂ of the transitions between bands has a local peak of 30 at 1.6 eV. For light polarised along c, the ε₂ of the transitions between bands is already over 1 at 0.3 eV, the lowest energy that is looked at, so no onset is given. A clear window, in which it stays under 1 just above the plasmon, is looked for only where the plasmon lies under 5 eV.", "At 633 nm, by axis, ε is 4.5 + 32i across c and −1.9 + 17i along c. Depending on the polarisation, it reflects 59% across c and 53% along c, a contrast of 6 points.", "Between 0.5 and 5 eV, a small sphere of it in water absorbs with its most prominent peak at 3.36 eV, where its cross-section for each volume is 29 μm² per μm³ and ε is −0.95 + 6.1i for the polarisation that absorbs most. By 5 eV that cross-section has risen further, to 101. The sphere's plasmon needs ε₁ near −3.5 and a small ε₂.", "From 1.46 eV to 2.10 eV, ε₁ is negative for one polarisation and positive for another, and that is the widest of several such stretches. But to count as hyperbolic it has to be larger in size than ε₂ in both, and no such range is 0.05 eV wide. Within that stretch it comes nearest at 1.72 eV, where ε is 9.3 + 32i across c and −6.6 + 22i along c."]}, "run_times": {"this_property": ["r²SCAN single point with independent-particle optics (9 atoms, 360 k-points, 95 bands, k·p interpolation between the k-points): 61 s on 4 vCPUs (AMD EPYC)."]}}